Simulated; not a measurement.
{"material": "amorphous Hf₀.₉Al₀.₁O₁.₉₅ on Ge", "family": "amorphous insulators on silicon, germanium and other cubic channels", "design": {"channel": "Ge", "host": "Hf", "guest": "Al", "share": 0.1, "nitrogen": 0}, "what": "one periodic stack of amorphous Hf₀.₉Al₀.₁O₁.₉₅ and Ge(001), with two interfaces", "formula": "Al4Hf38Ge88O98", "method": "A stack is periodic, with two abrupt interfaces on Ge(001), and has no native oxide, interlayer, hydrogen or fixed charge. The insulator has just enough extra anions to take the electrons of the faces' cut bonds. The insulator was melted and quenched between the faces by the learned potential PET-MAD, with every mass set to 25 u, under restraints that keep the channel whole, its back bonds free of anions, the anions apart and the film unpolarised. Then r²SCAN relaxed it for up to about eight steps at one k-point, with the channel's inner planes held, and lined up the two sides by the potentials at their atoms. The insulator's edges are medians over 6 cells of the glass alone, which PET-MAD quenched and r²SCAN relaxed. They are from PBE0 with 1/ε∞ of exact exchange, in one snapshot of PET-MAD's zero-point and 300 K vibrations. The channel's edges are HSE06's at r²SCAN's lattice, with the valence edge raised as spin–orbit coupling raises r²SCAN's. The code is our DFT code, but for the channel's lattice and spin–orbit shift and the glass's ε∞, which are VASP's.", "check_against_measurements": {"summary": "This method failed its check, against internal photoemission from one group on 12 channels and photoemission from seven groups on silicon. Between channels, a change in the insulator's conduction edge over the channel's valence edge was 0.68 eV off (root mean square), where 0.5 was allowed and predicting no change gives 0.70. A change of insulator was 0.69 eV off for electrons, against 0.64, and 0.87 for holes, against 0.92. Without silica, both were about twice as far off as predicting no change. Against internal photoemission, the conduction edges of insulators other than silica lay 0.5 eV too low on silicon, on average, and 0.5 eV too high on germanium. Barriers for holes were 0.7 eV too high on average, and Al₂O₃'s and HfO₂'s on silicon 0.9 to 2.3 eV too high. Nine of the alloy channels weren't compared, SiGe among them. The channel's gap, which the barrier for electrons subtracts, is unchecked, as are the density, the permittivity and the bonds.", "properties": {}}, "caveats": ["The potential feels no long-range field, and it sets where the ions near the interface end up, and so the interface's dipole. Melting eight pairs again in r²SCAN moved their mean barriers by up to 0.7 eV, and the standard errors leave that out.", "A stack has a gap if r²SCAN gives it over 0.3 eV at its one k-point. The others are averaged in, and the mean is unsound if they are the majority.", "By our own rule, a cell is partly crystallised if its cations' strongest Bragg peak is over half a perfect crystal's. Glassy ones have 0.15 to 0.4 of it, and some lie between.", "The hybrid's gaps of these glasses can miss those of real films by about 2 eV either way. Silica's is 9.9 eV against a measured 8.9 (Afanas'ev and Stesmans, 2000)."], "against_photoemission": "This very pair wasn't compared. In the check's HfO₂ on Ge, the insulator's conduction edge over the channel's valence edge is 0.52 eV above one group's measured value, and the barrier for holes is within 0.1 eV of what follows from that group's gap of the insulator. This design may miss by another amount.", "this_stack": {"electron_barrier_ev": 2.455, "hole_barrier_ev": 2.994, "r2scan_gap_at_one_k_point_ev": 0.661}, "mean_of_all_stacks": {"electron_barrier_ev": 2.738, "hole_barrier_ev": 2.711, "percent_with_a_gap": 80.0}, "partly_crystallised": false, "strongest_bragg_peak_of_the_cations": 0.206, "mean_atom_of_the_channel_faces": {"bonds_to_insulator_anions": 2.0, "bonds_to_insulator_cations": 0.0, "bonds_along_the_face": 0.0, "share_with_under_four_bonds": 0.062}, "largest_force_left_ev_angstrom": 0.154, "quench_ps": 13.8, "structure_from_learned_potential": {"lattice_angstrom": [[11.361, 0.0, 0.0], [0.0, 11.361, 0.0], [0.0, 0.0, 31.671]], "sites_fractional": [["Ge", 0.9762, 0.0, 0.4522], ["Ge", 0.3149, 0.2353, 0.4622], ["Ge", 0.9876, 0.4436, 0.4579], ["Ge", 0.2716, 0.7299, 0.4516], ["Ge", 0.4764, 0.9534, 0.4727], ["Ge", 0.7554, 0.2623, 0.4442], ["Ge", 0.4959, 0.4779, 0.4429], ["Ge", 0.7762, 0.7804, 0.4515], ["Ge", 0.1384, 0.3516, 0.4068], ["Ge", 0.3935, 0.095, 0.4072], ["Ge", 0.1264, 0.8697, 0.4121], ["Ge", 0.3838, 0.6219, 0.3995], ["Ge", 0.6282, 0.3713, 0.396], ["Ge", 0.8696, 0.1221, 0.401], ["Ge", 0.618, 0.8824, 0.4084], ["Ge", 0.8843, 0.6168, 0.4129], ["Ge", 0.0001, 0.2502, 0.3592], ["Ge", 0.2461, 0.9957, 0.3623], ["Ge", 0.0018, 0.7463, 0.3636], ["Ge", 0.2451, 0.4952, 0.3601], ["Ge", 0.4947, 0.2403, 0.3587], ["Ge", 0.7438, 0.9957, 0.3592], ["Ge", 0.5077, 0.7536, 0.3591], ["Ge", 0.7571, 0.5074, 0.3599], ["Ge", 0.125, 0.125, 0.3139], ["Ge", 0.375, 0.375, 0.3139], ["Ge", 0.125, 0.625, 0.3139], ["Ge", 0.375, 0.875, 0.3139], ["Ge", 0.625, 0.125, 0.3139], ["Ge", 0.875, 0.375, 0.3139], ["Ge", 0.625, 0.625, 0.3139], ["Ge", 0.875, 0.875, 0.3139], ["Ge", 0.0, 0.0, 0.269], ["Ge", 0.25, 0.25, 0.269], ["Ge", 0.0, 0.5, 0.269], ["Ge", 0.25, 0.75, 0.269], ["Ge", 0.5, 0.0, 0.269], ["Ge", 0.75, 0.25, 0.269], ["Ge", 0.5, 0.5, 0.269], ["Ge", 0.75, 0.75, 0.269], ["Ge", 0.125, 0.375, 0.2242], ["Ge", 0.375, 0.125, 0.2242], ["Ge", 0.125, 0.875, 0.2242], ["Ge", 0.375, 0.625, 0.2242], ["Ge", 0.625, 0.375, 0.2242], ["Ge", 0.875, 0.125, 0.2242], ["Ge", 0.625, 0.875, 0.2242], ["Ge", 0.875, 0.625, 0.2242], ["Ge", 0.0, 0.25, 0.1794], ["Ge", 0.25, 0.0, 0.1794], ["Ge", 0.0, 0.75, 0.1794], ["Ge", 0.25, 0.5, 0.1794], ["Ge", 0.5, 0.25, 0.1794], ["Ge", 0.75, 0.0, 0.1794], ["Ge", 0.5, 0.75, 0.1794], ["Ge", 0.75, 0.5, 0.1794], ["Ge", 0.125, 0.125, 0.1345], ["Ge", 0.375, 0.375, 0.1345], ["Ge", 0.125, 0.625, 0.1345], ["Ge", 0.375, 0.875, 0.1345], ["Ge", 0.625, 0.125, 0.1345], ["Ge", 0.875, 0.375, 0.1345], ["Ge", 0.625, 0.625, 0.1345], ["Ge", 0.875, 0.875, 0.1345], ["Ge", 0.0019, 0.0029, 0.089], ["Ge", 0.2521, 0.2502, 0.0865], ["Ge", 0.0037, 0.4986, 0.0854], ["Ge", 0.2509, 0.7508, 0.0885], ["Ge", 0.4979, 0.9997, 0.0886], ["Ge", 0.7498, 0.2546, 0.0889], ["Ge", 0.4999, 0.4972, 0.0891], ["Ge", 0.7526, 0.7493, 0.0915], ["Ge", 0.1341, 0.3759, 0.0383], ["Ge", 0.3788, 0.123, 0.04], ["Ge", 0.1282, 0.8789, 0.0435], ["Ge", 0.3837, 0.6305, 0.0462], ["Ge", 0.625, 0.3757, 0.042], ["Ge", 0.8887, 0.1437, 0.0454], ["Ge", 0.6266, 0.8691, 0.0482], ["Ge", 0.8758, 0.636, 0.0436], ["Ge", 0.0199, 0.2419, 0.99], ["Ge", 0.2273, 0.0202, 0.9963], ["Ge", 0.9791, 0.7872, 0.9971], ["Ge", 0.2679, 0.5103, 0.9994], ["Ge", 0.5425, 0.2099, 0.9964], ["Ge", 0.7652, 0.997, 0.0129], ["Ge", 0.5157, 0.7433, 0.999], ["Ge", 0.7243, 0.5356, 0.0028], ["Hf", 0.2412, 0.4599, 0.5209], ["O", 0.6884, 0.6086, 0.6811], ["O", 0.7775, 0.6181, 0.8989], ["O", 0.0967, 0.1538, 0.7565], ["O", 0.3832, 0.7863, 0.8375], ["O", 0.7676, 0.3151, 0.8906], ["O", 0.1593, 0.6365, 0.7373], ["O", 0.3413, 0.2183, 0.8675], ["Hf", 0.3419, 0.6589, 0.704], ["O", 0.0622, 0.9649, 0.7059], ["Hf", 0.9312, 0.2018, 0.8789], ["O", 0.5136, 0.3921, 0.8718], ["O", 0.0167, 0.4561, 0.7393], ["O", 0.8146, 0.0842, 0.9094], ["O", 0.7627, 0.8701, 0.6728], ["Hf", 0.2022, 0.1204, 0.9004], ["O", 0.0283, 0.6474, 0.6239], ["O", 0.3999, 0.4313, 0.5474], ["O", 0.0517, 0.8806, 0.7826], ["O", 0.3772, 0.4459, 0.9671], ["O", 0.2521, 0.7169, 0.901], ["O", 0.2838, 0.4742, 0.8862], ["Hf", 0.7026, 0.0234, 0.7], ["Hf", 0.8702, 0.2757, 0.6433], ["O", 0.6116, 0.1496, 0.8605], ["Hf", 0.6522, 0.323, 0.8442], ["O", 0.4102, 0.1032, 0.6138], ["O", 0.2946, 0.9996, 0.8655], ["O", 0.9611, 0.4379, 0.6463], ["O", 0.1679, 0.3382, 0.573], ["Hf", 0.6886, 0.7556, 0.8801], ["O", 0.7875, 0.5768, 0.7603], ["Hf", 0.5571, 0.2142, 0.6322], ["O", 0.8448, 0.0912, 0.7349], ["O", 0.4855, 0.241, 0.7986], ["O", 0.3198, 0.0536, 0.7089], ["O", 0.9187, 0.114, 0.8252], ["O", 0.6055, 0.5709, 0.5747], ["O", 0.514, 0.6998, 0.8978], ["O", 0.5054, 0.973, 0.888], ["Hf", 0.2602, 0.2109, 0.6071], ["O", 0.8133, 0.4611, 0.9666], ["O", 0.2264, 0.4218, 0.8055], ["O", 0.7017, 0.8933, 0.9222], ["O", 0.3677, 0.836, 0.4754], ["O", 0.0174, 0.7766, 0.9411], ["O", 0.7192, 0.4914, 0.8306], ["O", 0.5812, 0.466, 0.4887], ["O", 0.2085, 0.0423, 0.6392], ["O", 0.626, 0.6414, 0.9793], ["Hf", 0.3991, 0.3983, 0.7867], ["Hf", 0.9812, 0.0397, 0.7745], ["O", 0.4519, 0.5567, 0.8136], ["O", 0.9845, 0.7286, 0.6978], ["O", 0.003, 0.0974, 0.4948], ["Hf", 0.3864, 0.3381, 0.9161], ["O", 0.1085, 0.2518, 0.8697], ["O", 0.1401, 0.1094, 0.5682], ["Al", 0.1234, 0.6591, 0.9273], ["O", 0.4472, 0.0087, 0.7859], ["O", 0.6374, 0.1511, 0.7416], ["Hf", 0.3657, 0.8664, 0.905], ["Hf", 0.4751, 0.4957, 0.6029], ["O", 0.391, 0.3346, 0.623], ["O", 0.9378, 0.2931, 0.5807], ["O", 0.8807, 0.8867, 0.4712], ["Hf", 0.7438, 0.6473, 0.554], ["Hf", 0.3758, 0.9706, 0.6574], ["O", 0.9403, 0.3847, 0.853], ["O", 0.9953, 0.9179, 0.6125], ["O", 0.6192, 0.7491, 0.8181], ["O", 0.8753, 0.5393, 0.5565], ["Hf", 0.1349, 0.1224, 0.6968], ["Hf", 0.8855, 0.4643, 0.7915], ["O", 0.9695, 0.2834, 0.94], ["Hf", 0.338, 0.3817, 0.6865], ["O", 0.1682, 0.6113, 0.9769], ["O", 0.3723, 0.6346, 0.6064], ["Al", 0.1419, 0.5114, 0.77], ["O", 0.0435, 0.541, 0.8132], ["O", 0.04, 0.5398, 0.9045], ["Hf", 0.8617, 0.4719, 0.9072], ["Hf", 0.9108, 0.7962, 0.6406], ["O", 0.2651, 0.2336, 0.9425], ["Hf", 0.1221, 0.8161, 0.7313], ["O", 0.6269, 0.3872, 0.6344], ["O", 0.7266, 0.1516, 0.6492], ["O", 0.4629, 0.8081, 0.6672], ["O", 0.0466, 0.4304, 0.5118], ["O", 0.4093, 0.1905, 0.5047], ["O", 0.8468, 0.8342, 0.8649], ["Hf", 0.4583, 0.1504, 0.7379], ["Hf", 0.1206, 0.4283, 0.8593], ["O", 0.1644, 0.5654, 0.5661], ["Hf", 0.6292, 0.5887, 0.7876], ["O", 0.4595, 0.5213, 0.6729], ["O", 0.5308, 0.052, 0.6779], ["O", 0.2157, 0.5294, 0.6671], ["O", 0.5217, 0.2166, 0.9407], ["Hf", 0.0125, 0.4757, 0.5835], ["O", 0.6559, 0.0886, 0.9829], ["O", 0.78, 0.3347, 0.7019], ["O", 0.7205, 0.7251, 0.4988], ["O", 0.3171, 0.7987, 0.7471], ["O", 0.7889, 0.3091, 0.7905], ["O", 0.2119, 0.2661, 0.6644], ["Hf", 0.0468, 0.5605, 0.6853], ["Al", 0.7694, 0.2309, 0.7444], ["Hf", 0.6406, 0.0631, 0.9164], ["O", 0.3316, 0.2794, 0.7412], ["O", 0.8747, 0.3385, 0.4702], ["O", 0.584, 0.2501, 0.572], ["O", 0.0326, 0.044, 0.8982], ["O", 0.659, 0.2204, 0.484], ["O", 0.2295, 0.7709, 0.6707], ["Hf", 0.4429, 0.0952, 0.8425], ["O", 0.6171, 0.8948, 0.7362], ["Hf", 0.6176, 0.7645, 0.6919], ["O", 0.3258, 0.4996, 0.7383], ["Hf", 0.6332, 0.4481, 0.693], ["O", 0.9891, 0.1812, 0.6664], ["Hf", 0.4643, 0.8287, 0.783], ["Hf", 0.0516, 0.2291, 0.533], ["Hf", 0.3884, 0.6217, 0.8676], ["O", 0.4385, 0.8311, 0.9633], ["O", 0.5174, 0.6872, 0.7408], ["O", 0.2601, 0.9768, 0.9434], ["Hf", 0.2134, 0.6953, 0.6094], ["Hf", 0.5347, 0.3067, 0.5177], ["O", 0.369, 0.3901, 0.4626], ["O", 0.1003, 0.1063, 0.982], ["O", 0.2416, 0.6086, 0.4854], ["O", 0.1944, 0.2792, 0.4951], ["Al", 0.1304, 0.9719, 0.5968], ["O", 0.2227, 0.8535, 0.5853], ["O", 0.5654, 0.4416, 0.7551], ["O", 0.4999, 0.2835, 0.6916], ["O", 0.7936, 0.751, 0.5989], ["Hf", 0.9013, 0.9248, 0.9118], ["O", 0.8736, 0.9088, 0.9811]]}, "structure_after_r2scan": {"lattice_angstrom": [[11.361, 0.0, 0.0], [0.0, 11.361, 0.0], [0.0, 0.0, 31.671]], "sites_fractional": [["Ge", 0.9726, 0.9998, 0.4518], ["Ge", 0.3095, 0.2401, 0.4623], ["Ge", 0.9801, 0.4462, 0.4585], ["Ge", 0.2652, 0.7316, 0.4518], ["Ge", 0.4673, 0.9529, 0.4757], ["Ge", 0.7492, 0.2626, 0.4443], ["Ge", 0.4934, 0.4815, 0.444], ["Ge", 0.7686, 0.7848, 0.452], ["Ge", 0.1309, 0.3609, 0.4057], ["Ge", 0.3903, 0.0981, 0.4063], ["Ge", 0.123, 0.8704, 0.4129], ["Ge", 0.3823, 0.6258, 0.4013], ["Ge", 0.6232, 0.3736, 0.3972], ["Ge", 0.8655, 0.1226, 0.402], ["Ge", 0.6114, 0.8887, 0.4071], ["Ge", 0.877, 0.6209, 0.4109], ["Ge", 0.9985, 0.2483, 0.3596], ["Ge", 0.2452, 0.9944, 0.362], ["Ge", 0.0012, 0.7477, 0.3631], ["Ge", 0.2482, 0.4967, 0.3603], ["Ge", 0.4947, 0.2409, 0.3586], ["Ge", 0.7435, 0.9957, 0.3586], ["Ge", 0.5065, 0.7538, 0.3589], ["Ge", 0.7536, 0.5047, 0.3593], ["Ge", 0.125, 0.125, 0.3139], ["Ge", 0.375, 0.375, 0.3139], ["Ge", 0.125, 0.625, 0.3139], ["Ge", 0.375, 0.875, 0.3139], ["Ge", 0.625, 0.125, 0.3139], ["Ge", 0.875, 0.375, 0.3139], ["Ge", 0.625, 0.625, 0.3139], ["Ge", 0.875, 0.875, 0.3139], ["Ge", 0.0, 0.0, 0.269], ["Ge", 0.25, 0.25, 0.269], ["Ge", 0.0, 0.5, 0.269], ["Ge", 0.25, 0.75, 0.269], ["Ge", 0.5, 0.0, 0.269], ["Ge", 0.75, 0.25, 0.269], ["Ge", 0.5, 0.5, 0.269], ["Ge", 0.75, 0.75, 0.269], ["Ge", 0.125, 0.375, 0.2242], ["Ge", 0.375, 0.125, 0.2242], ["Ge", 0.125, 0.875, 0.2242], ["Ge", 0.375, 0.625, 0.2242], ["Ge", 0.625, 0.375, 0.2242], ["Ge", 0.875, 0.125, 0.2242], ["Ge", 0.625, 0.875, 0.2242], ["Ge", 0.875, 0.625, 0.2242], ["Ge", 0.0, 0.25, 0.1794], ["Ge", 0.25, 0.0, 0.1794], ["Ge", 0.0, 0.75, 0.1794], ["Ge", 0.25, 0.5, 0.1794], ["Ge", 0.5, 0.25, 0.1794], ["Ge", 0.75, 0.0, 0.1794], ["Ge", 0.5, 0.75, 0.1794], ["Ge", 0.75, 0.5, 0.1794], ["Ge", 0.125, 0.125, 0.1345], ["Ge", 0.375, 0.375, 0.1345], ["Ge", 0.125, 0.625, 0.1345], ["Ge", 0.375, 0.875, 0.1345], ["Ge", 0.625, 0.125, 0.1345], ["Ge", 0.875, 0.375, 0.1345], ["Ge", 0.625, 0.625, 0.1345], ["Ge", 0.875, 0.875, 0.1345], ["Ge", 0.0001, 0.0036, 0.0897], ["Ge", 0.2501, 0.2525, 0.0871], ["Ge", 0.0018, 0.5004, 0.0854], ["Ge", 0.2485, 0.7512, 0.0893], ["Ge", 0.4965, 0.0012, 0.0895], ["Ge", 0.7476, 0.2574, 0.0893], ["Ge", 0.4983, 0.4986, 0.0888], ["Ge", 0.7519, 0.7489, 0.0911], ["Ge", 0.1314, 0.3772, 0.0382], ["Ge", 0.3768, 0.1251, 0.0411], ["Ge", 0.1248, 0.8784, 0.0438], ["Ge", 0.3772, 0.6304, 0.0459], ["Ge", 0.6258, 0.3803, 0.0408], ["Ge", 0.8836, 0.1425, 0.0466], ["Ge", 0.6218, 0.8691, 0.0486], ["Ge", 0.8718, 0.6348, 0.0412], ["Ge", 0.0161, 0.2376, 0.9935], ["Ge", 0.2261, 0.0212, 0.9991], ["Ge", 0.9707, 0.7941, 0.9978], ["Ge", 0.2611, 0.5126, 0.9982], ["Ge", 0.5351, 0.2177, 0.9976], ["Ge", 0.7563, 0.001, 0.0146], ["Ge", 0.5088, 0.7453, 0.0005], ["Ge", 0.7191, 0.5392, 0.9984], ["Hf", 0.2338, 0.4621, 0.5214], ["O", 0.6753, 0.6089, 0.683], ["O", 0.7558, 0.6509, 0.8958], ["O", 0.084, 0.1503, 0.758], ["O", 0.3635, 0.7914, 0.8356], ["O", 0.7577, 0.3183, 0.8883], ["O", 0.1442, 0.6374, 0.7366], ["O", 0.3315, 0.2207, 0.8673], ["Hf", 0.3254, 0.6586, 0.7042], ["O", 0.0539, 0.9614, 0.7041], ["Hf", 0.9207, 0.2132, 0.8826], ["O", 0.496, 0.3888, 0.863], ["O", 0.0124, 0.4511, 0.7388], ["O", 0.8044, 0.0938, 0.9124], ["O", 0.75, 0.8707, 0.6722], ["Hf", 0.1925, 0.1262, 0.9025], ["O", 0.0182, 0.6468, 0.6239], ["O", 0.3908, 0.4337, 0.5489], ["O", 0.0334, 0.8817, 0.7831], ["O", 0.3722, 0.4513, 0.9657], ["O", 0.2363, 0.7271, 0.9016], ["O", 0.2723, 0.4821, 0.8868], ["Hf", 0.693, 0.0247, 0.6997], ["Hf", 0.8616, 0.2769, 0.6432], ["O", 0.6021, 0.1515, 0.862], ["Hf", 0.6448, 0.3182, 0.8408], ["O", 0.3987, 0.109, 0.6147], ["O", 0.2876, 0.0038, 0.8683], ["O", 0.9499, 0.4386, 0.6464], ["O", 0.1573, 0.3406, 0.5739], ["Hf", 0.6661, 0.786, 0.8803], ["O", 0.7775, 0.5779, 0.7633], ["Hf", 0.5454, 0.2182, 0.6333], ["O", 0.8347, 0.0919, 0.7362], ["O", 0.4819, 0.2362, 0.7994], ["O", 0.3102, 0.0575, 0.7098], ["O", 0.909, 0.1227, 0.8282], ["O", 0.5923, 0.5753, 0.5768], ["O", 0.4907, 0.7165, 0.8982], ["O", 0.5032, 0.9694, 0.8877], ["Hf", 0.248, 0.2146, 0.6092], ["O", 0.7914, 0.4765, 0.9555], ["O", 0.2183, 0.4166, 0.8082], ["O", 0.6924, 0.9044, 0.9284], ["O", 0.3619, 0.8361, 0.4765], ["O", 0.005, 0.7821, 0.9419], ["O", 0.7146, 0.4958, 0.8362], ["O", 0.5756, 0.4706, 0.4908], ["O", 0.1987, 0.0431, 0.64], ["O", 0.6138, 0.6429, 0.9785], ["Hf", 0.3931, 0.3965, 0.7938], ["Hf", 0.965, 0.0427, 0.7781], ["O", 0.4403, 0.5655, 0.8147], ["O", 0.9685, 0.7277, 0.6978], ["O", 0.9988, 0.099, 0.4943], ["Hf", 0.3779, 0.3433, 0.9147], ["O", 0.0983, 0.2614, 0.8734], ["O", 0.1304, 0.1112, 0.5694], ["Al", 0.1078, 0.6643, 0.9267], ["O", 0.4357, 0.0097, 0.7868], ["O", 0.6287, 0.153, 0.7413], ["Hf", 0.3572, 0.8702, 0.9077], ["Hf", 0.4625, 0.4977, 0.605], ["O", 0.3776, 0.3378, 0.6254], ["O", 0.9293, 0.293, 0.581], ["O", 0.8742, 0.8888, 0.4709], ["Hf", 0.7319, 0.6444, 0.5536], ["Hf", 0.3668, 0.9758, 0.6583], ["O", 0.9304, 0.3913, 0.8506], ["O", 0.984, 0.9187, 0.613], ["O", 0.6029, 0.7577, 0.8179], ["O", 0.863, 0.5361, 0.5563], ["Hf", 0.1227, 0.1197, 0.6984], ["Hf", 0.8861, 0.4641, 0.7884], ["O", 0.9623, 0.2738, 0.9441], ["Hf", 0.3256, 0.3817, 0.6901], ["O", 0.1569, 0.607, 0.9745], ["O", 0.359, 0.6357, 0.61], ["Al", 0.1468, 0.5074, 0.7686], ["O", 0.0414, 0.5433, 0.8106], ["O", 0.0191, 0.5545, 0.9006], ["Hf", 0.8308, 0.496, 0.8958], ["Hf", 0.8981, 0.797, 0.6406], ["O", 0.2605, 0.2417, 0.9428], ["Hf", 0.1054, 0.8156, 0.7324], ["O", 0.6095, 0.3933, 0.6366], ["O", 0.7161, 0.1562, 0.6497], ["O", 0.4499, 0.8123, 0.6682], ["O", 0.0392, 0.4317, 0.5118], ["O", 0.4066, 0.1921, 0.5031], ["O", 0.8219, 0.865, 0.8637], ["Hf", 0.4496, 0.152, 0.7396], ["Hf", 0.1085, 0.4363, 0.8598], ["O", 0.1545, 0.5659, 0.5662], ["Hf", 0.6199, 0.5925, 0.7918], ["O", 0.445, 0.5217, 0.6769], ["O", 0.5219, 0.0548, 0.6776], ["O", 0.2045, 0.5246, 0.6691], ["O", 0.5154, 0.2266, 0.9415], ["Hf", 0.0019, 0.4763, 0.5835], ["O", 0.6458, 0.0956, 0.9854], ["O", 0.7695, 0.3384, 0.7022], ["O", 0.7134, 0.7269, 0.4988], ["O", 0.3017, 0.8001, 0.7464], ["O", 0.7775, 0.3137, 0.7895], ["O", 0.2027, 0.2643, 0.6675], ["Hf", 0.0361, 0.5615, 0.6853], ["Al", 0.76, 0.2327, 0.7438], ["Hf", 0.632, 0.0718, 0.9189], ["O", 0.3268, 0.2824, 0.7453], ["O", 0.8697, 0.3401, 0.4691], ["O", 0.5733, 0.2552, 0.5733], ["O", 0.0239, 0.0485, 0.9], ["O", 0.655, 0.2246, 0.4855], ["O", 0.2128, 0.7658, 0.6703], ["Hf", 0.4341, 0.0945, 0.8437], ["O", 0.6062, 0.8985, 0.7359], ["Hf", 0.6042, 0.7661, 0.6929], ["O", 0.3047, 0.5007, 0.7429], ["Hf", 0.6192, 0.4498, 0.6957], ["O", 0.9787, 0.1827, 0.6673], ["Hf", 0.4493, 0.83, 0.7824], ["Hf", 0.0449, 0.2295, 0.5331], ["Hf", 0.3696, 0.634, 0.867], ["O", 0.4283, 0.8363, 0.9666], ["O", 0.5073, 0.6889, 0.7421], ["O", 0.2586, 0.9844, 0.9457], ["Hf", 0.2002, 0.6981, 0.6089], ["Hf", 0.5285, 0.3099, 0.5182], ["O", 0.3656, 0.3935, 0.4631], ["O", 0.1013, 0.1072, 0.9838], ["O", 0.2333, 0.6104, 0.4855], ["O", 0.1908, 0.2803, 0.4967], ["Al", 0.1193, 0.9737, 0.5976], ["O", 0.21, 0.8553, 0.5847], ["O", 0.5562, 0.4433, 0.7601], ["O", 0.4892, 0.2859, 0.6935], ["O", 0.7861, 0.748, 0.5978], ["Hf", 0.8902, 0.9349, 0.9132], ["O", 0.8685, 0.9171, 0.9831]]}, "definitions": "The barrier for holes is the channel's valence edge less the insulator's, and that for electrons is the insulator's conduction edge less the channel's. By our own rule, the glass's valence edge passes over one filled level for every 20 anions, which in oxides usually puts it 0.2 to 0.7 eV under the highest, and with nitrogen can put it further. Its conduction edge passes over up to as many empty levels that are spread over fewer than ten atoms.", "run_times": ["r²SCAN and HSE06 on the channel's crystal in our DFT code (8 atoms): 44 s on 16 vCPUs (Intel Xeon).", "melt, quench and vibrations of the glass with PET-MAD, 6 runs (103 atoms): 2,058 to 2,235 s each on 4 vCPUs (AMD EPYC).", "r²SCAN relaxation of the glass in our DFT code, 6 runs (103 atoms): 117 to 565 s each on 16 vCPUs (AMD EPYC, Intel Xeon).", "levels of the glass in our DFT code, once with HSE06 and twice with dielectric-dependent PBE0, 6 runs (103 atoms): 446 to 1,844 s each on 16 vCPUs (AMD EPYC, Intel Xeon).", "melt and quench of the insulator on the channel with PET-MAD, 10 runs (228 atoms): 587 to 1,546 s each on 16 vCPUs (AMD EPYC, Intel Xeon).", "r²SCAN relaxation of the stack in our DFT code, 10 runs (228 atoms): 401 to 792 s each on 16 vCPUs (AMD EPYC, Intel Xeon)."]}